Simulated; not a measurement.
{"film": "amorphous InGaZnO₄ (cooled at 270 K/ps)", "defect": "an oxygen vacancy", "method": "Plane-wave PAW DFT in VASP 6.6.1, with the potentials In_d, Ga_d_GW, Zn, O and H, at 450 eV, in a periodic amorphous cell of about 72 metal atoms, made self-consistent at the one k-point (¼, ¼, ¼). Each run begins with a rough one in PBEsol, which in a charged cell gives a BRMIX warning, as it starts from neutral atoms. Every run is a single point at a structure that r²SCAN relaxed in our DFT code, in a cell that a learned potential had quenched. A defect's structure is a minimum from a search about one site. It needn't be the lowest there, nor its charge the stable one. The cell has one defect for about 100 O, and a uniform background cancels any charge. Its O are matched to the perfect film's by the least movement, which also names any vacant site, and a distance from the defect is from the nearest of that site and its H. r²SCAN and LAK are meta-GGAs, and HSE06 is a screened hybrid. A shift is a core electron's binding energy, as XPS sees it, less its element's mean in the perfect cell. An initial-state shift has no hole, and is that of the depth of r²SCAN's 1s level, for the metals too. A shift with the hole comes from the cost in total energy of taking an electron from one atom's O 1s, In 3d, Ga 2p or Zn 2p shell and out of the cell, while the valence electrons relax, without spin, and the atoms and the other core electrons are held. That cost less the 1s level's depth is set against its mean over eight O, or two atoms of that metal, drawn at random from the perfect cell, and the difference is added to the initial-state shift. A defect's cell is aligned with the perfect one on the levels of the half of the atoms that lie furthest from the defect. The atoms described are any hydroxyl's O, the nearest metal to any H on metal and, where electrons are trapped, the nearby metal or pair of metals whose spheres gain most s electrons in r²SCAN. Beside an H, those must also match the metals that hold the electrons in our DFT code. If that leaves no O or no metal, the most changed one is added, which is that within 4 Å whose 1s level the defect moves most, up or down. In, Ga and Zn count as bonded to O within 2.65, 2.35 and 2.5 Å, and to H within 2.45, 2.2 and 2.25, and H to O within 1.3.", "film's_making": "The film is modelled by 8 cubic, periodic and stoichiometric cells of 168 atoms, with no surface and no hydrogen of their own. A learned potential cooled each from a melt, at 270 K/ps from 1,900 to 700 K, at no pressure. r²SCAN relaxed the cells to zero pressure, though a cube keeps a shear stress of about 1 GPa, and aged them: it put a vacancy (neutral, and +2) or a proton at each O, or a hydride beside each metal atom, relaxed, undid that and relaxed again, and kept any form that was over 0.04 eV lower with no O–O or metal–metal bond. A wider search can still find lower ones. A sputtered or ALD film isn't made so, and its structure may differ.", "known_errors": "An initial-state shift can have the wrong sign beside a defect: in our first 450 or so defects, r²SCAN's hole added 0.4 to 1.0 eV at a hydroxyl, and took 0.3 to 1.0 eV from a metal with trapped electrons, 0.2 ± 0.1 from a hydride's metal and 0.1 ± 0.2 from an O beside a vacancy. Beside a charged defect that was alone, with no free carriers, the shifts would be roughly 0.2 eV higher for each positive charge and lower for each negative one, which can be 100% of them, and that isn't added. The few drawn atoms leave the zero of the shifts with a hole unsure by about 0.04 eV, or 8% of a shift of 0.5 eV. In five defects' cells, a cutoff of 600 eV or four k-points moved r²SCAN's shifts by at most 0.01 eV, or 2% of their mean size. Between gases, such shifts were within about 5% of those of PySCF with all electrons, though each metal had only two or three gases. No larger cell was tried, and no second code has repeated a film.", "lab_check": "Against hydroxyls' measured O 1s shifts in eight crystalline hydroxides and oxyhydroxides, r²SCAN's were 14% (0.16 eV) off on average, mostly too small, which passes our bar of 25%. LAK's and HSE06's were 12% off. In amorphous InGaZnO₄, ZnGa₂O₄ and ZnAl₂O₄, seven separations of O 1s from a metal's line, less the same in that metal's own oxide, were 92% (0.23 eV) off in r²SCAN, which misses that bar, though the sources themselves scatter by 0.1 to 0.3 eV. The shifts of metal–metal bonds in GaSe and InSe had the right sign and were 33% too small, but are too few for a test. No shift at a vacancy or a hydride was checked.", "series": "XPS shifts: oxygen vacancies in amorphous InGaZnO₄ (cooled at 270 K/ps)", "cell": {"name": "cell 3, site 101", "atoms_with_no_defect": "In24 Ga24 Zn24 O96", "side_Å": 13.01, "film's_density_g/cm³": 5.75}, "charge": "+2", "metals_about_the_vacant_site_in_the_perfect_film": "In2Ga", "atoms_within_4_Å_of_the_defect_or_described_below,_by_their_numbers_in_this_cell,_xyz_in_Å": "the vacant site: 0.00 0.00 0.00; O 113: 0.68 -0.16 1.46; Ga 46: -1.22 -0.54 1.36; In 19: 1.23 1.99 -0.68; O 124: -2.48 -0.70 0.03; In 9: 1.22 -2.16 0.86; O 98: -0.93 -2.40 1.23; O 112: 1.86 -2.06 -1.07; O 106: 0.48 2.75 1.11; O 160: -1.69 0.75 2.58; O 80: 2.88 0.87 -1.10; Ga 33: 1.52 0.72 3.03; Ga 35: -0.74 2.41 2.48; O 116: 0.17 2.88 -2.21; Zn 56: -2.67 -2.73 0.21; Zn 48: 3.48 -1.00 -1.39", "about_this_form": ["A wider search in r²SCAN has since found a lower form at this site and charge."], "atoms": [{"line": "O 1s of atom 80", "is": "the most changed O within 4 Å", "neighbours_(and_how_many_O_each_metal_has)": "Zn at 1.98 Å (4 O), Zn at 1.99 Å (5 O), In at 2.04 Å (4 O), Zn at 2.18 Å (4 O)", "from_the_defect_Å": 3.21, "in_the_perfect_film": "Zn at 1.91 Å (4 O), Zn at 1.92 Å (5 O), In at 2.03 Å (5 O)", "moved_from_there_Å": 0.36, "initial-state_shift_in_r²SCAN_eV": 0.25, "of_which_the_change_from_the_perfect_film_eV": 1.04, "shift_with_the_hole_eV": {"r²SCAN": 0.11, "LAK": 0.07, "HSE06": 0.11}}, {"line": "In 3d of atom 19", "is": "the most changed metal within 4 Å", "neighbours": "O at 2.04, 2.06, 2.08 and 2.14 Å; nearest metal Ga at 2.87 Å", "from_the_defect_Å": 2.43, "in_the_perfect_film": "O at 2.03, 2.09, 2.13, 2.13 and 2.42 Å; nearest metal Ga at 3.03 Å", "moved_from_there_Å": 0.35, "initial-state_shift_in_r²SCAN_eV": 0.45, "of_which_the_change_from_the_perfect_film_eV": 0.71, "shift_with_the_hole_eV": {"r²SCAN": 0.37, "LAK": 0.35, "HSE06": 0.45}}], "other_atoms_within_4_Å": {"columns": "the atom (and its neighbours), its distance from the defect in Å, its initial-state shift in r²SCAN, and the change in that from the perfect film, in eV", "rows": ["O 113 (InGa2) 1.62 0.93 0.83", "Ga 46 (4 O) 1.91 0.84 0.54", "O 124 (Ga2Zn) 2.58 0.27 0.15", "In 9 (5 O) 2.63 0.80 0.47", "O 98 (In2GaZn) 2.85 0.64 0.21", "O 112 (InGaZn) 2.98 0.71 0.52", "O 106 (InGa2) 3.00 0.37 0.25", "O 160 (Ga3) 3.17 0.88 -0.03", "Ga 33 (4 O) 3.47 0.53 0.28", "Ga 35 (4 O) 3.54 0.69 0.03", "O 116 (In2Zn) 3.63 -0.07 0.31", "Zn 56 (4 O) 3.82 0.45 0.19", "Zn 48 (4 O) 3.88 0.09 0.37"]}, "initial-state_shifts_in_r²SCAN_of_the_cell's_95_O": {"mean_change_from_the_perfect_film_of_the_8_within_4_Å_eV": 0.41, "greatest_eV": {"here": 1.22, "at_the_same_sites_in_the_perfect_film": 1.0}, "number_over_+0.8_eV": {"here": 5, "at_the_same_sites_in_the_perfect_film": 6}}, "rough_addition_to_the_shifts_beside_the_defect_if_it_were_alone,_with_no_background_or_free_carriers,_as_a_point_charge_in_the_film's_calculated_static_permittivity_eV": 0.41, "mean_seconds_for_one_hole_on_16_vCPUs,_with_the_last_two_starting_from_r²SCAN's_orbitals": {"the start in PBEsol": 243, "r²SCAN": 388, "LAK": 468, "HSE06": 2526}, "run_times": ["r²SCAN ground state, with core levels and field gradients, in VASP, 2 runs (167 to 168 atoms): 626 to 841 s each on 16 vCPUs (AMD EPYC, Intel Xeon).", "single points with a core hole in r²SCAN, then LAK, then HSE06, in VASP, 2 runs (167 atoms): 3,195 to 4,060 s each on 16 vCPUs (AMD EPYC, Intel Xeon).", "LAK ground state, with core levels and field gradients, in VASP (167 atoms): 911 s on 16 vCPUs (AMD EPYC).", "HSE06 ground state, with core levels and field gradients, in VASP (167 atoms): 2,207 s on 16 vCPUs (Intel Xeon)."]}